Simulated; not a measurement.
{"formula": "BaSe", "space_group": "Fm-3m", "property": "the elastic constants, and the bulk, shear and Young's moduli", "method": {"name": "small strains, starting from the crystal as relaxed in vdW-DF2", "program": "VASP 6.6.1", "run_in": "vdW-DF2", "as_run": ["VASP strained the relaxed crystal, in vdW-DF2."], "in_general": "The cell is strained slightly along each independent direction, its atoms are relaxed, and the elastic constants are read from the stresses, in the ground state's own method and magnetic order. The moduli are Hill's means for a dense polycrystal at 0 K. They say how a perfect crystal gives at first, and nothing of when it yields or breaks. Our DFT code, VASP or ABINIT gives the forces and stresses, and our own scripts fit the constants to them. Outside our DFT code they also relax the atoms, and they correct VASP's stress for its cutoff."}, "notes": ["VASP strained the relaxed crystal, in vdW-DF2."], "structure": {"cell": {"a": 6.789}, "sites": [["Ba", "4a", 0, 0, 0], ["Se", "4b", 0.5, 0.5, 0.5]], "relaxed_in": "vdW-DF2", "starting_structure": "a measured one from the Crystallography Open Database"}, "values": {"bulk_modulus_in_GPa": 34, "shear_modulus_in_GPa": 21, "Young's_modulus_in_GPa": 52}, "notes_on_the_results": {"notes": ["Elastic constants in GPa (atoms relaxed under strains of about 1%): C₁₁ = 77.4, C₁₂ = 12.7, C₄₄ = 15.4.", "A polycrystal, by Hill's mean: bulk modulus 34.3 GPa, shear modulus 20.8 GPa, Young's modulus 51.9 GPa, Poisson's ratio 0.25."]}, "run_times": {"this_calculation": ["The learned potential PET-OMat, finite-difference Hessian to precondition DFT's relaxation, 2 runs (2 atoms): 1 s each on 4 vCPUs (AMD EPYC).", "VASP, vdW-DF2 relaxation in a fixed cell for the elastic constants, 2 runs (2 atoms, 6×6×6 k-mesh, 1 step): 17 to 30 s each on 16 vCPUs (AMD EPYC).", "Together these used 13 vCPU-minutes."]}}